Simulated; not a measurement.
{"formula": "Ti2VC2", "space_group": "C2/m", "property": "Bader charges", "method": {"name": "r²SCAN, with Bader's analysis of the density", "program": "our DFT code", "known_error": "In our tests on over 100 crystals, our DFT code's and VASP's mean charges of an element differed by 0.01 e in the median, and by about 0.3 e at most, in perchlorates, where our DFT code's match a calculation with all the electrons."}, "notes": ["Sites are numbered by element in the order of the structure's list, and are given only where an element's atoms differ by 0.05 e or more.", "A Bader charge is not an oxidation state: in a salt it's usually smaller, and in an alloy it also counts how the atoms share the space.", "Our own script averages the atoms' charges, and gives any maximum of the density on a bond between two like atoms of a non-metal or metalloid to those atoms.", "Electrons between the atoms, as in an electride, count as an atom's unless the density has a maximum there.", "The remaining notes are on the crystal's structure and ground state.", "r²SCAN can give a metal moments that are too large, or that the real one lacks, and can choose the wrong order."], "values": {"mean_charges_e": {"Ti": 1.55, "V": 0.86, "C": -1.98}, "charges_of_unlike_sites_e": {"Ti1": 1.47, "Ti2": 1.64}, "mean_basin_volumes_Å3": {"Ti": 9.5, "V": 13.3, "C": 12.7}}, "structure": {"cell": {"a": 9.592, "b": 4.34, "c": 5.967, "beta": 111.72}, "sites": [["Ti", "4i", 0.0139, 0, 0.2474], ["Ti", "4i", 0.3329, 0, 0.9169], ["V", "4i", 0.3473, 0, 0.4033], ["C", "4i", 0.1699, 0, 0.0881], ["C", "4i", 0.4958, 0, 0.7401]], "relaxed_in": "r²SCAN", "starting_structure": "a calculated one from the Alexandria database"}, "ground_state": {"method": "r²SCAN", "program": "our DFT code", "energy_above_hull_meV_per_atom": 73, "magnetic_order": "antiferromagnetic"}, "run_times": {"this_property": ["Our DFT code, r²SCAN single point with Bader charges (20 atoms, 480 k-points, spin-polarised): 64 s on 16 vCPUs (AMD EPYC)."]}}